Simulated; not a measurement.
{"formula": "Bi3InSe6", "space_group": "R3m", "property": "point defect", "of": {"defect": "Se vacancy", "site": ["Se", "3a", 0, 0, 0.4089]}, "method": {"name": "DD-RSH-CAM supercell at one k-point, with the atoms held where r²SCAN+rVV10 left them after a search in PBEsol, and corrected for its size", "program": "VASP 6.6.1, with our DFT code for the band gap and the permittivities, our DFT code for the step to the valence-band top, and pydefect 0.10.1 for the correction", "known_error": "Seven anion vacancies' levels were 0.2 eV from measured ones on average. Any check of this hybrid's levels against measurement, here or in the notes, used r²SCAN's step from the supercell's highest filled level to the valence-band top. None was repeated with the hybrid's own step, which is used here. That step is calculated in our DFT code, and is taken to be the same in VASP."}, "notes": ["The remaining notes are on the crystal's structure and ground state.", "The ground state's two gaps alone don't show whether spin–orbit coupling has inverted the bands.", "Without spin–orbit coupling, the gap in r²SCAN+rVV10 of a compound of Pb, Bi or Po can be far wider than the real one, as it is in PbTe and Bi₂Te₃.", "With spin–orbit coupling a gap in r²SCAN+rVV10 is usually too narrow, unless the bands are inverted, so it needn't be nearer the real one than the gap without."], "caution": "Some of these results are doubtful; see the notes after them.", "structure": {"cell": {"a": 4.096, "c": 58.049}, "sites": [["Bi", "3a", 0, 0, 0], ["Bi", "3a", 0, 0, 0.1028], ["Bi", "3a", 0, 0, 0.5035], ["In", "3a", 0, 0, 0.6023], ["Se", "3a", 0, 0, 0.1972], ["Se", "3a", 0, 0, 0.2994], ["Se", "3a", 0, 0, 0.4089], ["Se", "3a", 0, 0, 0.6936], ["Se", "3a", 0, 0, 0.803], ["Se", "3a", 0, 0, 0.9136]], "relaxed_in": "r²SCAN+rVV10", "starting_structure": "a calculated one from the Materials Project"}, "values": {"host_band_gap_eV": 0.93, "stable_charges": [2, 0], "further_charges_may_be_stable": true, "transition_levels": [{"charges": "+2/0", "above_valence_band_eV": null, "below_conduction_band_eV": null}]}, "ground_state": {"method": "r²SCAN+rVV10", "program": "our DFT code", "energy_above_hull_meV_per_atom": 4, "magnetic_order": "none"}, "notes_on_the_results": {"notes": ["Charges from +2 to 0 were calculated, in a supercell of 70 atoms whose images lie 10.8 Å apart. There, at one mean-value k-point, away from Γ, VASP relaxed nine defect structures with PBEsol, and then, with r²SCAN+rVV10, the best at each charge that the defect held. A relaxation stops, often at its first step in the second functional, once it is predicted to gain under 4 meV more in the first or 8 meV in the second, and that gain is counted. One that runs out of steps may have up to 50 meV left. The size correction (after Kumagai and Oba) uses a static permittivity taken as 14 to 70 by axis. In our DFT code's perturbation theory with r²SCAN a polar vibration is too near zero in frequency to fix the permittivity, and that vibration is taken as real and very soft. Of three sites it is on the one that is lowest at a charge of +2, by 0.27 and 0.40 eV in PBEsol. Its other charges were started only there, and on another site its levels may differ. Of the six sites that Se has, only three were calculated.", "VASP then ran DD-RSH-CAM on three of the defect's structures and on the perfect cell, with the atoms held. Those are the states that were stable in r²SCAN or might become so, and the hybrid hasn't tested any other charge. The valence-band top is the perfect cell's highest level, moved by DD-RSH-CAM's own step from its k-point to the true top, and the gap of 0.9 eV is DD-RSH-CAM's by our DFT code. These values leave out spin–orbit coupling, which narrows the ground state's gap by 0.60 eV. The step from the perfect cell's highest filled level to the valence-band top is 0.31 eV, by two DD-RSH-CAM runs in our DFT code on r²SCAN+rVV10's structures: the perfect supercell at its one k-point, and the crystal's own cell on a k-mesh. Having only one k-point shifts that level, usually downwards through the exact exchange, and counting the step from it cancels that error. DD-RSH-CAM's share of exact exchange falls from 100% at short range to 7% at long range, which is the inverse of the crystal's electronic permittivity, and is half way between at 0.4 Å.", "As the Fermi level rises through the gap, the defect's charge goes from +2 to 0. No negative state was found to be stable in the gap.", "At a charge of +2, its 3 nearest Bi (at first 2.84 Å away) move about 0.15 Å outwards. At a charge of 0, its 3 nearest Bi (at first 2.84 Å away) move about 0.15 Å inwards.", "No run was made at a negative charge, since the search stops where PBEsol shows no level of the defect's own for more electrons, so such a state isn't ruled out. Not every starting structure settled in the search for a distortion that traps an electron at a charge of +2, so a lower state at a charge of +1 may have been missed.", "At one or more charges, the potentials at the distant atoms, on which the correction for the supercell's size is aligned, disagree among themselves. So that correction is unusually uncertain there, and the values that it's likeliest to spoil aren't given."]}, "run_times": {"this_property": ["Our DFT code, r²SCAN DFPT permittivity and Born charges with their ground state (10 atoms, 169 k-points, further k-points of its own for the field's response): 1.9 min on 16 vCPUs (AMD EPYC).", "Our DFT code, RPA@r²SCAN dielectric matrix at one q-point with its ground state (10 atoms, 4 k-points, 1,173 empty bands, 150 eV screening cutoff): 28 s on 16 vCPUs (AMD EPYC).", "Our DFT code, DD-RSH-CAM single point (10 atoms, 64 k-points): 76 s on 16 vCPUs (AMD EPYC).", "Our DFT code, DD-RSH-CAM's screened stand-in single point with band energies (10 atoms, 64 k-points, bands at 3 k-points): 2.3 min on 16 vCPUs (AMD EPYC).", "Our DFT code, r²SCAN single point, 2 runs (10 atoms): 11 s (49 k-points) and 14 s (169 k-points) on 4 vCPUs (Intel Xeon).", "Our DFT code, r²SCAN single point with band energies, 3 runs (10 atoms): from 11 s (49 k-points, bands at 3 k-points) to 18 s (49 k-points, bands at 28 k-points) on 4 vCPUs (AMD EPYC), summing to 42 s.", "Our DFT code, HSE06 single point with band energies (10 atoms, 64 k-points, bands at 4 k-points): 2.0 min on 16 vCPUs (AMD EPYC).", "Our DFT code, r²SCAN DFPT Γ-point phonons, permittivity and Born charges with their ground state (10 atoms, 100 k-points, 675-point k-mesh for the density and further k-points of its own for the field's response): 2.9 min on 16 vCPUs (AMD EPYC).", "pydefect, finite-size charge corrections, 12 runs: 2 to 9 s each on 4 vCPUs, summing to 42 s.", "Our DFT code, DD-RSH-CAM single point of the perfect supercell for the step to the valence-band top (70 atoms, 1 k-point): 84 s on 16 vCPUs (Intel Xeon).", "Our DFT code, DD-RSH-CAM single point with band edges for the step to the valence-band top (10 atoms, 98 k-points): 74 s on 16 vCPUs (Intel Xeon).", "Its runs, timed or not, include those on the perfect crystal, and the semilocal search for the defect's structures."]}}